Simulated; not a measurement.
{"formula": "Ir3PdSn4", "space_group": "P2/m", "property": "optical response and colour of a metal", "method": {"name": "r²SCAN", "program": "dft", "known_error": "In our tests on 21 metals, its reflectance near 633 nm missed the measured one by 4 percentage points in the median, but by 19 to 28 in copper, TiN and AuAl₂, and in an earlier test by 38 in VN."}, "notes": ["The spectrum is that of independent particles, without local fields or spin–orbit coupling. The free electrons' damping isn't calculated, but taken as 0.1 eV. The transitions between bands are smeared by 0.1 eV, and their lifetimes, which would smooth peaks and dips, are left out.", "A reflectance is a flat surface's at normal incidence, and the colour is that of its mirror reflection in daylight. They and ε are means over polarisations. The film is free-standing and has that mean ε, and the sunlight is AM1.5G. The sphere is far smaller than the wavelength, and a value for a range is a mean over photon energy.", "The lowest plasmon is taken as the first energy at which ε₁ rises through zero with an ε₂ under 2, or under 5 if that zero is sharp. The strongest peak of energy loss can lie far higher. Over 8 eV ε₁ often grazes zero, so the plasmon can be many eV wide, and another zero could have counted. Its energy hasn't been tested against measurement."], "structure": {"cell": {"a": 5.619, "b": 4.014, "c": 6.955, "beta": 90.12}, "sites": [["Ir", "1a", 0, 0, 0], ["Ir", "1d", 0.5, 0, 0], ["Ir", "1f", 0, 0.5, 0.5], ["Pd", "1h", 0.5, 0.5, 0.5], ["Sn", "2m", 0.2406, 0, 0.6703], ["Sn", "2n", 0.2474, 0.5, 0.1639]], "relaxed_in": "r²SCAN", "starting_structure": "a guess, made by putting other elements into another crystal's structure, and relaxing or resizing it with learned potentials"}, "values": {"unscreened_plasma_energy_of_free_electrons_eV": 5.97, "least_unscreened_plasma_energy_over_polarisations_eV": 4.48, "polarisation_of_plasmon_and_onset": "in the direction in which the crystal conducts best", "lowest_plasmon_eV": 15.91, "interband_onset_eV": null, "reflectance_percent": {"450 nm": 48, "550 nm": 55, "633 nm": 58, "650 nm": 58}, "permittivity_at_633_nm": {"ε1": -7.5, "ε2": 17}, "interband_ε2": {"0.5 eV": 45, "0.75 eV": 21, "1 eV": 15, "1.25 eV": 18, "1.5 eV": 22, "2 eV": 16, "3 eV": 8.6, "5 eV": 10}, "plasmonic_quality_−ε1/ε2_at_633_nm": 0.45, "colour_CIELAB": {"L*": 79, "a*": 0, "b*": 6, "C*": 6}, "sunlight_absorbed_by_an_opaque_piece_percent": 39, "daylight_through_a_10_nm_film_percent": 32, "width_of_hyperbolic_range_eV": 0.0, "absorption_of_a_small_sphere_in_water_um2_per_um3": {"400 to 700 nm": 19, "700 to 1350 nm": 6.8}, "mean_interband_ε2_from_800_to_2500_nm": 21}, "ground_state": {"method": "r²SCAN", "program": "dft", "energy_above_hull_meV_per_atom": 0, "magnetic_order": "none"}, "notes_on_the_results": {"notes": ["The free electrons' plasma energy is 5.97 eV (6.6 along b, 6.5 perpendicular to the ab plane and 4.5 along a). The plasmon is given for light polarised in the direction in which the crystal conducts best. That polarisation's ε₁ first rises through zero at 3.82 eV, but with an ε₂ of 6.4 that is too damped to count as a plasmon. The lowest zero that is sharp, or has little loss, is the plasmon at 15.91 eV.", "Up to 8 eV, the mean ε₂ of the transitions between bands has local peaks of 22 at 1.5 eV and 11 at 5.5 eV. For light polarised in the direction in which the crystal conducts best, the ε₂ of the transitions between bands is already over 1 at 0.3 eV, the lowest energy that is looked at, so no onset is given. A clear window, in which it stays under 1 just above the plasmon, is looked for only where the plasmon lies under 5 eV.", "At 633 nm, by axis, ε is −13 + 19i along b, −12 + 22i along c and 2.2 + 9.6i along a. Depending on the polarisation, the reflectance runs from 38 to 68%, a contrast of 31 points by the unrounded values.", "Between 0.5 and 5 eV, a small sphere of it in water absorbs with its most prominent peak at 3.72 eV, where its cross-section for each volume is 42 μm² per μm³ and ε is −0.93 + 6.5i for the polarisation that absorbs most. The sphere's plasmon needs ε₁ near −3.5 and a small ε₂.", "From 1.51 eV to 3.84 eV, ε₁ is negative for one polarisation and positive for another, and that is the widest of several such stretches. But to count as hyperbolic it has to be larger in size than ε₂ in both, and no such range is 0.05 eV wide. Within that stretch it comes nearest at 2.53 eV, where ε is −7.6 + 12i along c and 5.1 + 7.7i along a."]}, "run_times": {"this_property": ["r²SCAN single point with independent-particle optics (8 atoms, 360 k-points, 180-point k-mesh for the optics, 132 bands, k·p interpolation between the k-points): 2.0 min on 4 vCPUs (AMD EPYC)."]}}